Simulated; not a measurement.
{"formula": "Ca2YMoO6", "space_group": "C2/m", "property": "refractive index and optical absorption", "method": {"name": "r²SCAN+U by independent particles, moved to HSE06's gap, without excitons, local fields, phonons or spin–orbit coupling", "program": "dft", "known_error": "We have no test on magnets, and in our tests on 54 other crystals with direct gaps over 1.2 eV, it missed the refractive index measured below the gap by 3% on average."}, "notes": ["In a magnet one shift for all transitions is crude, and those within an ion's own shell, which colour many such crystals, are missing.", "The onsets share the error of HSE06's gap. In our one test on a magnet of a 4d or 5d metal HSE06's gap was about 2 eV wider than the measured one, and in 44 magnetic insulators of 3d metals it missed by 0.7 eV on average.", "The remaining notes are on the crystal's structure and ground state.", "The gap in r²SCAN+U may be too narrow, but a U on Mo or W can also open a gap in a crystal that is really a metal.", "r²SCAN+U can choose the wrong magnetic order, or give one to a crystal that really has none.", "A U can give moments to a compound with one d electron that really has none, as it does the metal SrVO₃, and VO₂, whose ions really pair."], "caution": "Some of these results are doubtful; see the notes after them.", "structure": {"cell": {"a": 9.727, "b": 5.789, "c": 5.696, "beta": 124.86}, "sites": [["Ca", "4i", 0.2479, 0, 0.7145], ["Y", "2a", 0, 0, 0], ["Mo", "2d", 0, 0.5, 0.5], ["O", "4i", 0.2758, 0, 0.1566], ["O", "8j", 0.0689, 0.2597, 0.3331]], "relaxed_in": "r²SCAN+U (U = 2.7 eV on Mo)", "starting_structure": "a calculated one from the Alexandria database"}, "values": {"refractive_index_at_long_wavelengths": 2.15, "electronic_permittivity": 4.6, "refractive_index_at_589_nm": 2.25, "refractive_index_at_589_nm_by_polarisation": {"at 31° from c": 2.21, "at 22° from b": 2.21, "at 56° from a": 2.32}, "birefringence_at_long_wavelengths": 0.093, "birefringence_at_589_nm": 0.112, "abbe_number": null, "onset_of_direct_absorption_at_1_per_μm_eV": 2.75, "onset_above_band_gap_eV": 1.08, "onset_of_direct_absorption_at_10_per_μm_eV": 3.38, "direct_absorption_at_589_nm_per_μm": 0.66, "efficiency_of_an_ideal_solar_cell_0.5_μm_thick_by_direct_absorption_percent": 8.4}, "ground_state": {"method": "r²SCAN+U", "program": "dft", "energy_above_hull_meV_per_atom": 53, "magnetic_order": "antiferromagnetic"}, "notes_on_the_results": {"notes": ["Every transition is moved up by 0.38 eV, which makes the least direct gap 1.72 eV, as in HSE06. The band gap in HSE06 is 1.67 eV, and without phonons nothing is absorbed between the two.", "The transition across r²SCAN+U's least direct gap is forbidden or nearly so: its Kane energy 2|p|²/m is under 0.01 eV. The first transition at that point whose mean Kane energy is 1 eV or more lies 1.89 eV higher.", "Direct absorption that is under 1 per μm, but can still matter in a thick piece, begins at the least direct gap of 1.72 eV.", "Some polarisation reaches 1 per μm at 1.96 eV, and each has done so by 3.33 eV. But they don't all reach it at once until 3.69 eV.", "Up to 9 eV, the mean ε₂, smoothed by 0.1 eV, has peaks of 0.14 at 2.2 eV, 0.94 at 3.4 eV, 3.9 at 4.7 eV and 6.7 at 8.4 eV.", "Light of 589 nm lies above the direct gap, so the index there is the real part of a complex one, which we haven't tested and which can change fast with the wavelength. The mean index rises by 0.0524 from 656 to 486 nm, for an Abbe number of 23.8, which doesn't count, since the crystal absorbs at or near those wavelengths.", "Sunlight (AM1.5G) offers 23.5 mA/cm² above the band gap of 1.67 eV, of which a film 500 nm thick on a mirror, with no reflection at its front, absorbs 6.9 by direct transitions. With only the radiative loss of a perfect absorber with that gap, a film's efficiency would be 8.4%.", "HSE06 can hold up moments and open a false gap in a compound of a 4d or 5d metal that is really a metal, as many ruthenates and molybdates are."]}, "run_times": {"this_property": ["HSE06 single point with band energies, 2 runs (20 atoms, 36 k-points, bands at 8 k-points, spin-polarised): 83 to 96 s each on 16 vCPUs (AMD EPYC).", "PBEsol+U single point, 2 runs (20 atoms, 12 k-points, spin-polarised): 10 to 15 s each on 4 vCPUs (Intel Xeon).", "PBEsol+U search for the lowest filling of the orbitals (20 atoms, 12 k-points, spin-polarised, light settings): 64 s on 4 vCPUs (Intel Xeon).", "r²SCAN+U single point with independent-particle optics (20 atoms, 192 k-points, 179 bands, k·p interpolation between the k-points, spin-polarised): 2.4 min on 16 vCPUs (AMD EPYC).", "r²SCAN+U single point with independent-particle optics (20 atoms, 192 k-points, 1 k-point for the optics, 66 empty bands, spin-polarised): 1.7 min on 16 vCPUs (AMD EPYC).", "Together these used 2.0 vCPU-hours."]}}